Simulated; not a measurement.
{"formula": "Y4Zn3Ga", "space_group": "R-3m", "property": "relaxed structure and formation energy", "method": {"name": "r²SCAN", "program": "dft", "known_error": "On alloys and other crystals with few anions or none in our tests, it missed measured formation enthalpies by 0.05 eV per atom and volumes by 1.5% on average. Its competing phases and elements may have used any of our builds. Put on one zero, their energies agreed within 0.13 meV per atom in nine of ten, but about one magnetic run in fifty ended in another state."}, "notes": ["A learned potential took the relaxation's first steps, and DFT finished it. No distortion of lower symmetry was looked for, except any that an order of spins or orbitals brings, so the crystal may be unstable against one.", "The hull is built from a list of measured and predicted phases of these elements, in the same method. Most of those were relaxed by a learned potential and then loosely by DFT, which in a few left the potential's cell as it was.", "In our tests the cohesive energies of 22 transition metals missed by 0.4 eV per atom on average, and a compound carries its elements' errors in proportion.", "The states at the Fermi level are averaged over about 0.1 eV.", "A label such as Y1 counts that element's sites, in the structure's order.", "The formation energy is relative to hcp Y (ferromagnetic in r²SCAN, unlike the real metal; the moments lower that metal by about 40 meV per Y atom), hcp Zn and α-Ga.", "Our list of phases has no other structure of this formula, so none was compared."], "structure": {"cell": {"a": 5.043, "c": 24.725}, "sites": [["Y", "6c", 0, 0, 0.1249], ["Y", "6c", 0, 0, 0.375], ["Zn", "3a", 0, 0, 0], ["Zn", "6c", 0, 0, 0.2524], ["Ga", "3b", 0, 0, 0.5]], "relaxed_in": "r²SCAN", "before_relaxation": {"source": "a calculated one from the Alexandria database", "space_group": "R-3m", "cell": {"a": 5.06, "c": 24.843}, "sites": [["Y", "6c", 0, 0, 0.125], ["Y", "6c", 0, 0, 0.375], ["Zn", "3a", 0, 0, 0], ["Zn", "6c", 0, 0, 0.2523], ["Ga", "3b", 0, 0, 0.5]]}}, "values": {"formation_energy_eV_per_atom": -0.467, "energy_above_hull_meV_per_atom": 15, "cohesive_energy_eV_per_atom": 3.43, "band_gap_eV": 0.0, "states_at_fermi_level_per_eV_per_atom": 0.86, "unenhanced_sommerfeld_coefficient_mJ_per_K2_per_mol_of_atoms": 2.02, "density_g_per_cm3": 5.69, "volume_Å3_per_atom": 22.69, "magnetic_order": "none", "dimensions_of_bonding": 3, "is_polar": false, "nearest_neighbours_Å": {"Y–Zn": 3.03, "Y–Ga": 3.09}, "neighbours": {"Y1": "5 Zn (1 at 3.09, 3 at 3.11 and 1 at 3.15 Å), 3 Ga at 3.09 Å and 6 Y at 3.57 Å", "Y2": "7 Zn (1 at 3.03, 3 at 3.07 and 3 at 3.09 Å), 1 Ga at 3.09 Å and 6 Y at 3.57 Å", "Zn1": "8 Y at 3.09 Å", "Zn2": "8 Y at 3.03 to 3.15 Å", "Ga": "8 Y at 3.09 Å [cube]"}, "shortest_distances_of_other_pairs_Å": {"Zn–Zn": 3.53, "Zn–Ga": 3.6}, "lowest_mixture_of_other_formulas": [{"formula": "YZn", "space_group": "Pm-3m", "share_of_atoms": 0.5, "formation_energy_eV_per_atom": -0.385, "structure_is_from": "the Materials Project"}, {"formula": "Y3Ga2", "space_group": "I4/mcm", "share_of_atoms": 0.312, "formation_energy_eV_per_atom": -0.653, "structure_is_from": "the Materials Project"}, {"formula": "YZn2", "space_group": "Imma", "share_of_atoms": 0.188, "formation_energy_eV_per_atom": -0.453, "structure_is_by_analogy": true}], "energy_above_that_mixture_meV_per_atom": 15}, "notes_on_the_results": {"notes": ["The relaxed crystal is itself among the listed phases, one from Alexandria.", "No lower state came from starting with parallel or opposed spins."]}, "run_times": {"relaxation_and_ground_state": ["The learned potential PET-MAD, first guess at the structure, which DFT may not use (8 atoms): 11 s on 4 vCPUs (Intel Xeon).", "r²SCAN single point, 16 runs: from 10 s (8 atoms, 196 k-points, light settings) to 34 s (16 atoms, 98 k-points, spin-polarised, light settings) on 4 vCPUs, summing to 5.9 min.", "r²SCAN relaxation (8 atoms, 242 k-points, 5 steps): 8 s on 16 vCPUs (AMD EPYC).", "r²SCAN single point with band energies (8 atoms, 256 k-points, bands at 150 k-points): 8 s on 16 vCPUs (AMD EPYC).", "Together these used 29 vCPU-minutes."]}}